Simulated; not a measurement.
{"formula": "Ca3Ga2P4", "space_group": "C2/c", "property": "point defect", "of": {"defect": "La on Ca's site", "site": ["Ca", "8f", 0.1215, 0.3728, 0.9759]}, "method": {"name": "r²SCAN supercell at one k-point, searched from several starting structures in PBEsol, corrected for its size, and set against HSE06's band edges", "program": "VASP 6.6.1, with our DFT code for the band edges and the permittivity, and pydefect 0.10.1 for the correction", "known_error": "Twenty donors' levels were 0.15 eV from measured ones on average, but the seven deeper than 0.1 eV were 0.4 off and the worst 1.4; formation energies were 0.5 eV off for Schottky and Frenkel pairs, nearly all in halides, and a like calculation of neutral oxygen vacancies was 0.8 eV off."}, "notes": ["Charges from +1 to −1 were calculated, in a supercell of 54 atoms whose images lie 9.9 Å apart. There, at one mean-value k-point, away from Γ, VASP relaxed nine defect structures with PBEsol, and then, with r²SCAN, the best at each charge that the defect held. A relaxation stops, often at its first step in the second functional, once it is predicted to gain under 4 meV more in the first or 8 meV in the second, and that gain is counted. One that runs out of steps may have up to 50 meV left. The size correction (after Kumagai and Oba) uses a static permittivity of 15 to 24 by axis. Of two sites it is on the one that is lowest at a charge of +1, by 0.08 eV in PBEsol. Its other charges were started only there, and on another site its levels may differ.", "Only the nearest neighbours are listed, so longer bonds may be left out.", "The remaining notes are on the crystal's structure and ground state.", "The gap in r²SCAN is typically 20 to 30% too narrow, by our tests."], "caution": "Some of these results are doubtful; see the notes after them.", "values": {"host_band_gap_eV": 1.69, "stable_charges": [1, 0], "transition_levels": [{"charges": "+1/0", "above_valence_band_eV": null, "below_conduction_band_eV": null}], "formation_energy_with_fermi_level_at_valence_band_top_eV": {"+1": 0.04, "0": null}, "formation_energy_with_fermi_level_in_mid_gap_eV": 0.88, "growth_for_these_energies": {"favours_the_defect": "most", "chemical_potentials_from_elements_at_0_K_eV": {"La": -2.88, "Ca": -1.92}, "in_equilibrium_with": ["solid LaP from the Materials Project", "solid CaGa₂P₂ from the Materials Project"]}, "unpaired_electrons": {"+1": 0, "0": 1}}, "structure": {"cell": {"a": 12.619, "b": 9.851, "c": 6.454, "beta": 91.02}, "sites": [["Ca", "4e", 0, 0.1004, 0.25], ["Ca", "8f", 0.1215, 0.3728, 0.9759], ["Ga", "8f", 0.2026, 0.1213, 0.5918], ["P", "8f", 0.1141, 0.3279, 0.4785], ["P", "8f", 0.1539, 0.088, 0.9382]], "relaxed_in": "r²SCAN", "starting_structure": "a calculated one from the Materials Project"}, "ground_state": {"method": "r²SCAN", "program": "our DFT code", "energy_above_hull_meV_per_atom": 0, "magnetic_order": "none"}, "notes_on_the_results": {"notes": ["Aligned by the mean electrostatic potential, HSE06's valence-band top lies 0.22 eV below r²SCAN's, and its conduction-band bottom 0.15 eV above r²SCAN's, whose gap is 1.31 eV with the supercell's settings. Unless it is said below, a deep level stays put while those edges move, so its depth changes by that edge's shift.", "At a charge of 0 the electron has a wide orbital made of the band's own states, so that electron's energy is counted from the conduction-band bottom, and moves with it from r²SCAN to HSE06.", "At a charge of +1, it has 6 P at 2.88 to 3.22 Å and 1 Ga at 3.38 Å, where Ca had 6 P at 2.85 to 3.28 Å and 1 Ga at 3.34 Å. At a charge of 0, with one unpaired electron and 36% of the atoms' spin on one La, it has 6 P at 2.92 to 3.30 Å and 1 Ga at 3.44 Å, where Ca had 6 P at 2.85 to 3.28 Å and 1 Ga at 3.34 Å.", "The following capture's numbers are only for information, and aren't settled, since the energy of one of its two charges isn't. At a charge of 0 the defect can capture a hole from the valence-band top, which frees 1.45 eV. The atoms then move, by 2.2 amu^½ Å in mass-weighted distance, and give 0.22 eV to phonons, so the emission peaks at 1.22 eV. Of that relaxation, 0.08 eV is the correction for the cell's size, mostly for the ions' polarisation beyond it. The motion and its forces are only those within the cell. By the forces that set off that motion, the phonons' mean energy is 27 meV, and so the Huang–Rhys factor is 8.4. That makes the band 0.18 eV wide at half its height in the cold, and 0.26 eV at 300 K. The two states' parabolas cross 1.7 eV up, which is the classical barrier to capture without light. Any error in HSE06's gap passes into these energies.", "Where La has a partly filled d or f shell, its levels are less sure, since r²SCAN misplaces such a shell. At a charge of −1 the extra electrons spread widely from each of the search's usual starting structures that settled in PBEsol, whose conduction band lies too low. So four distorted starting structures were relaxed again at a k-point where that band lies 0.16 eV higher. None gave a settled structure with those electrons localised in the gap. A DX centre isn't ruled out.", "At a charge of 0 the electron settles on La, whose empty 4f levels r²SCAN puts too low, so that charge's energy and levels aren't settled.", "These numbers aren't settled, and are only for information. With the Fermi level at the valence-band top, the formation energy came out at 1.48 eV at a charge of 0. Counted from the valence-band top, the runs put the level (+1/0) at 1.45 eV.", "With the Fermi level at the valence-band top, the formation energy is 3.23 eV at a charge of −1. By these runs that charge is never stable, and in a larger cell the defect may not keep it."]}, "run_times": {"this_property": ["Our DFT code, r²SCAN single point (18 atoms, 24 k-points): 9 s on 4 vCPUs (AMD EPYC).", "Our DFT code, HSE06 single point with band energies (18 atoms, 50 k-points, bands at 3 k-points): 3.1 min on 32 vCPUs (AMD EPYC).", "Our DFT code, r²SCAN single point with band energies (18 atoms, 50 k-points, bands at 4 k-points): 15 s on 4 vCPUs (AMD EPYC).", "Our DFT code, r²SCAN DFPT Γ-point phonons, permittivity and Born charges with their ground state (18 atoms, 72 k-points, further k-points of its own for the field's response): 3.2 min on 16 vCPUs (AMD EPYC).", "pydefect, finite-size charge corrections, 11 runs: 2 s each on 4 vCPUs (Intel Xeon), summing to 22 s.", "Its runs, timed or not, include those on the perfect crystal, and any on an element, but not those behind its hull of competing phases."]}}